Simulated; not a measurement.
{"formula": "SmFe3(BO3)4", "space_group": "R32", "property": "surface energy and band edges", "of": {"face": "(1 1 -2 3)", "terminations": ["O, with 2 O at 0.09 Å and B at 0.41 Å beneath it as cut", "O, with 2 O at 0.13 Å, O at 0.23 Å and Sm at 0.34 Å beneath it as cut"]}, "method": {"name": "r²SCAN+U (U = 2.5 eV on Fe) on a slab, with HSE06 for the band edges that are marked so", "program": "our DFT code", "known_error": "Magnets with a gap are untested, and on ten faces of other crystals ionisation energies were on average 0.8 eV too low in r²SCAN and 0.4 eV off in HSE06, and up to 1.7 and 1.1 too low. No slab in those tests had a U."}, "notes": ["The slab was started in the crystal's magnetic order, and no other was tried at the face.", "The band edges are the crystal's own, and leave out the face's states in the gap, which either side may hold.", "The moments are sizes, for each element's outermost atoms, however deep those lie. Each is within a sphere whose radius is about 0.4 of its atom's shortest bond, so a change in that bond at the face changes the value by that alone.", "The cut breaks 10.0 Fe–O (1.97 to 2.05 Å) and 3.3 Sm–O (2.38 Å) bonds per nm², for the two new faces together.", "The slab's two sides differ, so its energy and stress are their means, and any pair of numbers is in the order of the terminations.", "With a U, the d or f electrons at a face may have several states, and no other was sought.", "The band edges leave out the 4f levels of Sm, which may really lie in the gap and set the ionisation energy or the affinity.", "The slab is bare and stoichiometric. A learned potential (PET-OMat) chose its cut and starting positions, from which r²SCAN+U relaxed it, with its middle held. A reconstruction may have been missed.", "The remaining notes are on the crystal's structure and ground state.", "Sm is calculated as trivalent, with its 4f electrons held in the core, so their moment and levels are left out. Its PAW file is pslibrary's, regenerated with an added f projector that was set by agreement with VASP.", "Sm's empty 4f level may really lie below the conduction band, and narrow the gap.", "In our tests on oxides, the gap in r²SCAN with a U missed measured ones by 0.5 eV on average, and was about as often too wide as too narrow.", "r²SCAN+U can choose the wrong magnetic order, or give one to a crystal that really has none."], "caution": "The crystal's structure or ground state is in some doubt; see the notes after the results.", "structure": {"cell": {"a": 9.59, "c": 7.614}, "sites": [["Sm", "3a", 0, 0, 0], ["Fe", "9d", 0.4509, 0, 0], ["B", "3b", 0, 0, 0.5], ["B", "9e", 0.5517, 0, 0.5], ["O", "9e", 0.1437, 0, 0.5], ["O", "9e", 0.4083, 0, 0.5], ["O", "18f", 0.0241, 0.8119, 0.1835]], "relaxed_in": "r²SCAN+U (U = 2.5 eV on Fe)", "starting_structure": "a measured one from the Crystallography Open Database", "slab": {"atoms": 320, "thickness_A": 17.9, "surface_cell": {"a": 12.18, "b": 15.5, "gamma": 72.6}}}, "values": {"mean_surface_energy_J_per_m2": 1.05, "ionisation_energy_eV": [6.92, 7.06], "electron_affinity_eV": [4.25, 4.39], "ionisation_energy_hse06_eV": [7.69, 7.85], "electron_affinity_hse06_eV": [3.94, 4.1], "filled_surface_states_above_valence_top_eV": 0.69, "empty_surface_states_below_conduction_bottom_eV": 0.55, "mean_tensile_surface_stress_averaged_over_directions_N_per_m": 1.2, "outer_atoms_move_out_from_slab_middle_A": [{"O": -0.23}, {"O": 0.13}], "moment_within_spheres_of_topmost_atoms_μB": [{"Fe": 3.78}, {"Fe": 3.79}], "their_moment_within_spheres_in_the_crystal_μB": [{"Fe": 4.04}, {"Fe": 4.04}]}, "ground_state": {"method": "r²SCAN+U", "program": "our DFT code", "energy_above_hull_meV_per_atom": 16, "magnetic_order_without_4f_moments": "antiferromagnetic"}, "notes_on_the_results": {"notes": ["Another cut of this face gives 1.03 J/m², as the mean of its two sides.", "The remaining notes are on the crystal's structure and ground state.", "Learned potentials relaxed some other structures of this formula and put them higher, and DFT didn't calculate them, so one may still be lower."]}, "run_times": {"this_property": ["The learned potential PET-OMat, first guess at the structure, which DFT may not use (40 atoms): 15 s on 4 vCPUs (AMD EPYC).", "The learned potential PET-OMat, screening and relaxations of candidate slabs, 5 runs: from 9 s (at most 96 atoms) to 19 min (at most 200 atoms, 9 faces) on 16 vCPUs (AMD EPYC), summing to 33 min.", "Our DFT code, r²SCAN+U single point, 18 runs (spin-polarised): from 25 s (40 atoms, 42 k-points) to 8.5 min (320 atoms, 4 k-points, cell with vacuum) on 16 vCPUs, summing to 57 min.", "Our DFT code, r²SCAN+U relaxation in a fixed cell, 6 runs (spin-polarised, cell with vacuum): from 1.7 min (80 atoms, 6 k-points, 7 steps) to 8.6 min (200 atoms, 4 k-points, 6 steps) on 16 vCPUs (AMD EPYC), summing to 30 min.", "Our DFT code, r²SCAN+U relaxation in a fixed cell, 2 runs (320 atoms, 4 k-points, spin-polarised, cell with vacuum, 6 steps): 8.2 to 9.3 min each on 32 vCPUs (AMD EPYC).", "Our DFT code, r²SCAN+U single point with band energies, 4 runs (spin-polarised): from 13 s (40 atoms, 3×3×3 k-mesh, bands at 1 k-point) to 27 min (320 atoms, 4 k-points, bands at 14 k-points, cell with vacuum) on 16 vCPUs (AMD EPYC), summing to 40 min.", "Our DFT code, r²SCAN+U single point with band energies (320 atoms, 4 k-points, bands at 14 k-points, spin-polarised, cell with vacuum): 17 min on 32 vCPUs (AMD EPYC).", "Our DFT code, HSE06 single point with band energies (40 atoms, 3×3×3 k-mesh, bands at 2 k-points, spin-polarised): 6.3 min on 16 vCPUs (AMD EPYC).", "Our DFT code, HSE06 single point, 4 runs (spin-polarised, cell with vacuum): from 44 min to 80 min (both of those: 200 atoms, 1 k-point) on 32 vCPUs, summing to 4.3 h.", "Together these used 202 vCPU-hours.", "These runs were for 4 cuts of its faces together."]}}